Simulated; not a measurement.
{"formula": "PdAg3Zn4", "space_group": "Pmna", "property": "plasma frequency and Fermi velocity", "method": {"name": "r²SCAN", "program": "The DFT code and BoltzTraP2 26.3.1", "known_error": "In our tests on 28 metals, its plasma frequencies missed the measured ones by 13% in the median and were mostly too high, most of all in the magnets Fe and FeSn, at 1.7 and 2.6 times the measured."}, "notes": ["BoltzTraP2 interpolated the bands from 6936 irreducible k-points. The sums over the Fermi surface are at 300 K, without spin–orbit coupling. The plasma frequency is Drude's, unscreened. All electrons are taken to have one mean free path λ, which isn't calculated. Correlations that make electrons heavier are left out."], "values": {"plasma_frequency_eV": 6.48, "rms_fermi_velocity_1e5_m_per_s": 9.74, "resistivity_times_mean_free_path_1e-16_ohm_m2": 12.0, "lowest_plasma_frequency_eV": 6.11, "highest_plasma_frequency_eV": 6.69, "resistivity_times_mean_free_path_along_best_axis_1e-16_ohm_m2": 11.3, "resistivity_times_mean_free_path_along_worst_axis_1e-16_ohm_m2": 12.9}, "structure": {"cell": {"a": 7.997, "b": 5.629, "c": 5.443}, "sites": [["Pd", "2a", 0, 0, 0], ["Ag", "2d", 0, 0.5, 0], ["Ag", "4g", 0.25, 0.2582, 0.25], ["Zn", "2b", 0.5, 0, 0], ["Zn", "2c", 0.5, 0.5, 0], ["Zn", "4g", 0.25, 0.7687, 0.25]], "relaxed_in": "r²SCAN", "starting_structure": "a calculated one from the Alexandria database"}, "ground_state": {"method": "r²SCAN", "program": "dft", "energy_above_hull_meV_per_atom": 79, "magnetic_order": "none"}, "notes_on_the_results": {"notes": ["The plasma frequency is 6.69 eV along a, 6.62 along c and 6.11 along b, with a root mean square of 6.48. On their own k-mesh, these sums have 0.26 states per eV and atom at the Fermi level.", "The resistivity times λ is 11.3 × 10⁻¹⁶ Ω m² along a, 12.0 along c and 12.9 along b, with a harmonic mean of 12.0."]}, "run_times": {"this_property": ["r²SCAN single point with band energies, 19 runs (16 atoms, 200 k-points): from 12 s (bands at 156 k-points) to 93 s (bands at 999 k-points) on 16 vCPUs, summing to 15 min.", "BoltzTraP2, band interpolation and Boltzmann transport, 5 runs (16 atoms): from 7 s (6 bands, 64 irreducible k-points) to 42 s (8 bands, 2,556 irreducible k-points) on 4 vCPUs (AMD EPYC), summing to 79 s.", "BoltzTraP2, band interpolation and Boltzmann transport (16 atoms, 8 bands, 6,936 irreducible k-points): 3.0 min on 32 vCPUs (AMD EPYC).", "Together these used 5.8 vCPU-hours."]}}